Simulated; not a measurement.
{"formula": "CaPt3In6", "space_group": "P2_1/m", "property": "plasma frequency and Fermi velocity", "method": {"name": "r²SCAN", "program": "The DFT code and BoltzTraP2 26.3.1", "known_error": "In our tests on 28 metals, its plasma frequencies missed the measured ones by 13% in the median and were mostly too high, most of all in the magnets Fe and FeSn, at 1.7 and 2.6 times the measured."}, "notes": ["BoltzTraP2 interpolated the bands from 2654 irreducible k-points. The sums over the Fermi surface are at 300 K, without spin–orbit coupling. The plasma frequency is Drude's, unscreened. All electrons are taken to have one mean free path λ, which isn't calculated. Correlations that make electrons heavier are left out."], "structure": {"cell": {"a": 9.433, "b": 4.45, "c": 10.477, "beta": 93.36}, "sites": [["Ca", "2e", 0.0976, 0.25, 0.2513], ["Pt", "2e", 0.1175, 0.25, 0.667], ["Pt", "2e", 0.4903, 0.25, 0.329], ["Pt", "2e", 0.7796, 0.25, 0.9595], ["In", "2e", 0.0826, 0.25, 0.9259], ["In", "2e", 0.3709, 0.25, 0.558], ["In", "2e", 0.4058, 0.25, 0.0712], ["In", "2e", 0.6641, 0.25, 0.7114], ["In", "2e", 0.7373, 0.25, 0.2168], ["In", "2e", 0.878, 0.25, 0.5006]], "relaxed_in": "r²SCAN", "starting_structure": "a calculated one from the Alexandria database"}, "values": {"plasma_frequency_eV": 4.03, "rms_fermi_velocity_1e5_m_per_s": 5.99, "resistivity_times_mean_free_path_1e-16_ohm_m2": 19.4, "lowest_plasma_frequency_eV": 3.3, "highest_plasma_frequency_eV": 5.05, "resistivity_times_mean_free_path_along_best_axis_1e-16_ohm_m2": 13.1, "resistivity_times_mean_free_path_along_worst_axis_1e-16_ohm_m2": 28.7}, "ground_state": {"method": "r²SCAN", "program": "dft", "energy_above_hull_meV_per_atom": 78, "magnetic_order": "none"}, "notes_on_the_results": {"notes": ["The plasma frequency is 5.05 eV along b, 3.49 at 20° from [10−1] and 3.30 at 14° from [101], with a root mean square of 4.03. On their own k-mesh, these sums have 0.38 states per eV and atom at the Fermi level.", "The resistivity times λ is 13.1 × 10⁻¹⁶ Ω m² along b, 23.1 at 15° from a and 28.7 at 15° from the normal to the ab plane, with a harmonic mean of 19.4."]}, "run_times": {"this_property": ["r²SCAN single point with band energies, 13 runs (20 atoms, 108 k-points): from 50 s (bands at 364 k-points) to 1.8 min (bands at 320 k-points) on 16 vCPUs (Intel Xeon), summing to 20 min.", "BoltzTraP2, band interpolation and Boltzmann transport, 5 runs (20 atoms, 12 bands): from 3 s (56 irreducible k-points) to 40 s (2,654 irreducible k-points) on 4 vCPUs (AMD EPYC), summing to 64 s.", "Together these used 5.4 vCPU-hours."]}}